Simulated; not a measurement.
{"formula": "Sr2Ir3CuGe4", "space_group": "P-4m2", "property": "Bader charges", "method": {"name": "r²SCAN, with Bader's analysis of the density", "program": "our DFT code", "known_error": "In our tests on over 100 crystals, our DFT code's and VASP's mean charges of an element differed by 0.01 e in the median, and by about 0.3 e at most, in perchlorates, where our DFT code's match a calculation with all the electrons."}, "notes": ["Sites are numbered by element in the order of the structure's list, and are given only where an element's atoms differ by 0.05 e or more.", "A Bader charge is not an oxidation state: in a salt it's usually smaller, and in an alloy it also counts how the atoms share the space.", "Our own script averages the atoms' charges, and gives any maximum of the density on a bond between two like atoms of a non-metal or metalloid to those atoms.", "Electrons between the atoms, as in an electride, count as an atom's unless the density has a maximum there.", "The values leave out spin–orbit coupling."], "values": {"mean_charges_e": {"Sr": 1.4, "Ir": -1.15, "Cu": -0.01, "Ge": 0.17}, "charges_of_unlike_sites_e": {"Ir1": -1.02, "Ir2": -1.22, "Ge1": 0.35, "Ge2": 0.35, "Ge3": -0.01}, "mean_basin_volumes_Å3": {"Sr": 17.1, "Ir": 24.2, "Cu": 14.9, "Ge": 16.7}}, "structure": {"cell": {"a": 4.329, "c": 10.065}, "sites": [["Sr", "2g", 0, 0.5, 0.2507], ["Ir", "1a", 0, 0, 0], ["Ir", "2g", 0, 0.5, 0.6252], ["Cu", "1b", 0.5, 0.5, 0], ["Ge", "1c", 0.5, 0.5, 0.5], ["Ge", "1d", 0, 0, 0.5], ["Ge", "2g", 0, 0.5, 0.8742]], "relaxed_in": "r²SCAN", "starting_structure": "a calculated one from the Alexandria database"}, "ground_state": {"method": "r²SCAN", "program": "our DFT code", "energy_above_hull_meV_per_atom": 96, "magnetic_order": "none"}, "run_times": {"this_property": ["Our DFT code, r²SCAN single point with Bader charges (10 atoms, 486 k-points): 42 s on 4 vCPUs (AMD EPYC)."]}}